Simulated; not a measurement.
{"formula": "Lu5Si3B", "space_group": "P6_3/mcm", "property": "Bader charges", "method": {"name": "r²SCAN, with Bader's analysis of the density", "program": "our DFT code", "known_error": "In our tests on over 100 crystals, our DFT code's and VASP's mean charges of an element differed by 0.01 e in the median, and by about 0.3 e at most, in perchlorates, where our DFT code's match a calculation with all the electrons."}, "notes": ["Sites are numbered by element in the order of the structure's list, and are given only where an element's atoms differ by 0.05 e or more.", "A Bader charge is not an oxidation state: in a salt it's usually smaller, and in an alloy it also counts how the atoms share the space.", "Our own script averages the atoms' charges, and gives any maximum of the density on a bond between two like atoms of a non-metal or metalloid to those atoms.", "Electrons between the atoms, as in an electride, count as an atom's unless the density has a maximum there."], "structure": {"cell": {"a": 8.277, "c": 6.133}, "sites": [["Lu", "4d", "1/3", "2/3", 0], ["Lu", "6g", 0.2385, 0, 0.25], ["Si", "6g", 0.5999, 0, 0.25], ["B", "2b", 0, 0, 0]], "relaxed_in": "r²SCAN", "starting_structure": "a calculated one from the Materials Project"}, "values": {"mean_charges_e": {"Lu": 1.51, "Si": -1.94, "B": -1.74}, "charges_of_unlike_sites_e": {"Lu1": 1.44, "Lu2": 1.56}, "mean_basin_volumes_Å3": {"Lu": 15.3, "Si": 29.3, "B": 17.4}}, "ground_state": {"method": "r²SCAN", "program": "our DFT code", "energy_above_hull_meV_per_atom": 157, "magnetic_order": "none"}, "run_times": {"this_property": ["Our DFT code, r²SCAN single point with Bader charges (18 atoms, 288 k-points): 79 s on 4 vCPUs (Intel Xeon)."]}}